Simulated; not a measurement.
{"formula": "ScCoCuAl", "space_group": "F-43m", "property": "orbital make-up of the electronic states", "method": {"name": "r²SCAN, with Löwdin's projections of the states", "program": "our DFT code", "known_error": "In our tests on 61 crystals, our DFT code and VASP agreed within 0.05 eV on a centre and 1 point on a share nine times in ten, but another choice of orbitals often changes a share by 10 to 60% of itself, and typically moves a centre by 0.1 eV, or by 0.3 for an early metal's d and 0.7 for a metal's p."}, "notes": ["Our DFT code projects the states on free atoms' orbitals, made orthogonal by Löwdin's method, and our own script averages over energy, so counts and shares are approximate.", "A shell's centre is the mean energy of the middle 80% of its filled states, over all its element's atoms, and its marks are the means around their 10% and 90% points. Its count includes its share of the bonds, so a formally empty shell has one too.", "Energies are from the Fermi level, and states are counted down to −12 eV, or −17 for Sc 3d and Al 3p. A shell may have gaps between its marks, so its centre is a mean and needn't be a level. Weight in a distant band can pull a mark far out, and the centre too.", "Densities of states are of both spins, and are converged to about 5%, except beside narrow peaks and in dips. Those at the Fermi level are averaged over about 0.1 eV, so beside a steep edge they take in its tail.", "The rest of the states lies in shells that aren't named, such as most elements' outer s, or in no orbital, as between the atoms. Most metals' empty p shells aren't projected on, so their neighbours' counts and shares take in part of that weight.", "The d shell of Sc is wide enough to take in part of the neighbours' states, so its weight in the filled states and at the Fermi level can be too high.", "The remaining notes are on the crystal's structure and ground state.", "r²SCAN puts the magnetic metals Cr, Fe and Co too low in energy beside many of their compounds, so one that has been made can seem unstable, most of all where that element is among its competing phases.", "r²SCAN can give a metal moments that are too large, or that the real one lacks, and can choose the wrong order."], "values": {"filled_shells": {"Sc 3d": {"electrons_per_atom": 2.1, "centre_eV": -2.26, "lower_mark_eV": -5.2, "upper_mark_eV": -0.4}, "Co 3d": {"electrons_per_atom": 7.8, "centre_eV": -2.27, "lower_mark_eV": -3.8, "upper_mark_eV": -1.2}, "Cu 3d": {"electrons_per_atom": 9.7, "centre_eV": -3.69, "lower_mark_eV": -4.4, "upper_mark_eV": -2.7}, "Al 3p": {"electrons_per_atom": 2.8, "centre_eV": -3.05, "lower_mark_eV": -5.6, "upper_mark_eV": -0.8}}, "states_at_the_fermi_level_per_eV_per_atom": 0.44, "mean_states_per_eV_per_atom_in_ranges_from_the_fermi_level": {"−1.5 to 0 eV": 0.65, "−0.3 to 0 eV": 0.39, "0 to 0.3 eV": 0.43, "0 to 1.5 eV": 0.43}, "shares_at_the_fermi_level_percent": {"Sc 3d": 36, "Co 3d": 22, "Al 3p": 20, "Cu 3d": 8, "the rest": 14}, "states_at_the_fermi_level_per_eV_per_atom_of_its_element": {"Sc 3d": 0.64, "Co 3d": 0.39, "Cu 3d": 0.13, "Al 3p": 0.35}}, "structure": {"cell": {"a": 6.119}, "sites": [["Sc", "4a", 0, 0, 0], ["Co", "4c", 0.25, 0.25, 0.25], ["Cu", "4d", 0.75, 0.75, 0.75], ["Al", "4b", 0.5, 0.5, 0.5]], "relaxed_in": "r²SCAN", "starting_structure": "a calculated one from the Open Quantum Materials Database"}, "ground_state": {"method": "r²SCAN", "program": "our DFT code", "energy_above_hull_meV_per_atom": 29, "magnetic_order": "antiferromagnetic"}, "notes_on_the_results": {"notes": ["Within 1.5 eV of the Fermi level the density of states, per eV and atom and averaged over about 0.1 eV, is highest (1.43) at −1.30 eV. Within 1.5 eV of the Fermi level it is lowest (0.23) at +1.40 eV."]}, "run_times": {"this_property": ["Our DFT code, r²SCAN single point with density of states (8 atoms, 384 k-points, 2,475-point k-mesh for the density of states, spin-polarised): 49 s on 16 vCPUs (AMD EPYC)."]}}